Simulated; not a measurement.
{"formula": "NaPtRhO4", "space_group": "Imma", "property": "effective masses", "method": {"name": "r²SCAN without spin–orbit coupling or phonons, as the bare bands' conductivity masses, averaged over each edge's carriers at 300 K", "program": "The DFT code and BoltzTraP2 26.3.1"}, "notes": ["A carrier's mass is the harmonic mean over directions.", "The distance to the next band is the least at one k-point, among the states within 0.1 eV of the edge.", "Spin–orbit coupling on its heavy atoms can change the masses markedly.", "Coordinates of k are in the reciprocal axes of the conventional cell.", "The remaining notes are on the crystal's structure and ground state.", "In our tests on compounds of Rh, Ir, Pd, Pt or Au with oxygen or a halogen, the gap in r²SCAN was typically 30 to 50% narrower than HSE06's, which may itself be too wide."], "caution": "Some of these results are doubtful; see the notes after them.", "structure": {"cell": {"a": 6.235, "b": 6.266, "c": 8.839}, "sites": [["Na", "4e", 0, 0.25, 0.6274], ["Pt", "4a", 0, 0, 0], ["Rh", "4c", 0.25, 0.25, 0.25], ["O", "8h", 0, 0.0389, 0.2286], ["O", "8i", 0.2079, 0.25, 0.0188]], "relaxed_in": "r²SCAN", "starting_structure": "a calculated one from the Alexandria database"}, "values": {"electron_mass_mₑ": 1.3, "electron_masses_by_direction_mₑ": {"along b": 0.97, "along a": 1.2, "along c": 2.0}, "electron_density_of_states_mass_mₑ": 3.4, "effective_density_of_conduction_states_at_300_K_per_cm3": 1.6e+20, "conduction_bottom_at": "near k = (0.44, 0.38, 0)", "distance_to_the_next_conduction_band_eV": 0.0, "hole_mass_mₑ": 7.4, "hole_masses_by_direction_mₑ": {"along a": 4.2, "along c": 10, "along b": 14}, "hole_density_of_states_mass_mₑ": 17, "effective_density_of_valence_states_at_300_K_per_cm3": 1.7e+21, "valence_top_at": "zone-boundary point k = (0, 0.5, 0.5)", "distance_to_the_next_valence_band_eV": 0.0}, "ground_state": {"method": "r²SCAN", "program": "dft", "energy_above_hull_meV_per_atom": 2, "magnetic_order": "none"}, "notes_on_the_results": {"notes": ["HSE06 puts the conduction bottom at zone-boundary point k = (0, 0, 1), so the electrons' masses may differ from these.", "The gap of these bands, 1.46 eV, is well under HSE06's with spin–orbit coupling, 2.90, but HSE06 can overstate the gaps of such compounds, so either may be the nearer."], "on_the_method": {"known_error": "We have no test on bands as narrow as its holes', whose masses depend strongly on the functional, and whose real carriers often hop as small polarons."}}, "run_times": {"this_property": ["r²SCAN single point with band energies, 2 runs (14 atoms, 4×4×4 k-mesh): 10 s (bands at 1 k-point) and 20 s (bands at 58 k-points) on 4 vCPUs (Intel Xeon).", "r²SCAN single point with band energies, 5 runs (14 atoms, 4×4×4 k-mesh): from 13 s (bands at 253 k-points) to 32 s (bands at 320 k-points) on 16 vCPUs (Intel Xeon), summing to 88 s.", "BoltzTraP2, band interpolation and Boltzmann transport (14 atoms, 7 bands, 804 irreducible k-points): 46 s on 4 vCPUs (Intel Xeon).", "Together these used 29 vCPU-minutes."]}}